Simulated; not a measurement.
{"material": "VPt₃ on AlN(000-1)", "family": "contacts to nitride semiconductors", "design": {"semiconductor": "AlN", "face": "(000-1)", "contact": "VPt3"}, "name": "VPt₃ on AlN(000-1)", "semiconductor": "AlN", "semiconductor_face": "(000-1)", "contact": "VPt3", "contact_structure": "relaxed from COD 2311011", "contact_space_group": "I4/mmm", "spin": "none, so any magnetic order is left out", "terminating_element": null, "segregated_element": null, "method": "Periodic cells of alternating semiconductor and contact, each with two interfaces and its own orientation of the contact, which takes the strain. The learned potential PET-MAD chose each cell's endings and arrangement. Our DFT code then relaxed all but the semiconductor's middle in r²SCAN (PAW, 480 eV). A barrier joins r²SCAN's Fermi level to the bulk's HSE06 band edges through the electrostatic potential in that middle, with spin–orbit coupling in the valence edge. It is the named face's, and the interface energy is the mean of that face's and the opposite one's. The interface energy is against the bulk semiconductor and the strained contact, whose strain energy is the learned potential's, at the chemical potentials given, which are in the middle of any range that is left free, and against the pure element for any added atoms. That with no reservoir has each cell at the potentials that favour it least, of those that the two crystals allow. A relaxation has settled once its forces are under 0.12 eV/Å and the next step promises under 0.03 eV, or once they are under 0.35 eV/Å and two steps have gained under 0.03 eV.", "check_against_measurements": {"summary": "This method failed its comparison with measurements on such contacts. Against published electron barriers of 13 contacts on GaN and AlN, it was 1.16 eV off (root mean square), though studies of n-type and p-type layers differ by more than that among themselves. Within one study, the difference between two contacts was 1.00 eV off, which is worse than the 0.42 eV of predicting none. AlGaN₂, BN, most compounds and interface energies are unchecked. That comparison came before the search was made to favour stoichiometric faces, and a rerun of most of its cases was still worse than predicting none. The calculated gaps of GaN and AlN are 3.15 and 5.61 eV, against a measured 3.43 (Liu et al., MRS Proceedings) and 6.02 (Physical Review B 82, 075208, 2010). So these values are this method's, and aren't known to be a real contact's.", "properties": {}}, "notes": ["on this polar face the barrier is rough, as the potential's slope in the semiconductor's middle is followed in a straight line to the face", "every interface is clean and at 0 K; the search lets the outer 3 to 4 Å of each crystal mix, which for a reactive metal can take up most or all of the contact, as that may be only 11 Å thick", "the search is short and can miss the lowest arrangement, and the barriers have no image lowering or band bending", "the k-mesh is shifted to leave out the zone's centre, so states at a band's very edge aren't sampled; a negative barrier means that the Fermi level lies in the band, and its size is rough", "VASP supplied the band edges' small steps from the k-mesh to the true extrema, and the spin–orbit shift", "in choosing the cells, any more or less N than a stoichiometric face has was priced at whichever end of the semiconductor's range of chemical potentials favours it least", "the search could add or remove outer atoms, so the element that meets the contact needn't be the one that usually ends this face"], "electron_barrier_eV": 3.03, "hole_barrier_eV": 2.58, "hse06_band_gap_eV": 5.61, "interface_energy_J_per_m2": 1.89, "interface_energy_with_no_reservoir_J_per_m2": 2.1, "values_are": "means over the cells", "cells_without_a_result": 0, "barrier_standard_error_eV": 0.19, "barrier_standard_error_is": "from the 0.27 eV by which such a contact's cells usually scatter", "chemical_potentials_against_the_elements_eV": {"Al": -1.63, "N": -1.63, "V": -0.98, "Pt": -0.33}, "cells": [{"contact_face": "(001)", "contact_strains_percent": [2.3, -1.6], "area_angstrom2": 75.2, "formula": "Al81N81Pt60V19", "electron_barrier_eV": 2.93, "hole_barrier_eV": 2.68, "interface_energy_J_per_m2": 1.84, "rough_electron_barrier_at_the_opposite_face_eV": 3.81, "k_mesh": [6, 2, 1], "largest_force_eV_per_angstrom": 0.102, "relaxation_settled": true, "thickest_mixed_layer_angstrom": 0.0, "contact_atoms": 79, "contact_atoms_over_3.6_angstrom_from_the_semiconductors": 60, "structure_from_the_learned_potential": {"lattice_angstrom": [[4.659, 2.69, 0.0], [-9.318, 10.759, 0.0], [-5.514, 2.886, 38.482]], "species": ["Pt", "Pt", "Pt", "Pt", "Pt", "V", "V", "V", "V", "V", "Pt", "Pt", "Pt", "Pt", "Pt", "Pt", "Pt", "Pt", "Pt", "Pt", "Al", "Al", "Al", "Al", "Al", "Al", "Al", "Al", "Al", "N", "N", "N", "N", "N", "N", "N", "N", "N", "Al", "Al", "Al", "Al", "Al", "Al", "Al", "Al", "Al", "N", "N", "N", "N", "N", "N", "N", "N", "N", "Al", "Al", "Al", "Al", "Al", "Al", "Al", "Al", "Al", "N", "N", "N", "N", "N", "N", "N", "N", "N", "Al", "Al", "Al", "Al", "Al", "Al", "Al", "Al", "Al", "N", "N", "N", "N", "N", "N", "N", "N", "N", "Al", "Al", "Al", "Al", "Al", "Al", "Al", "Al", "Al", "N", "N", "N", "N", "N", "N", "N", "N", "N", "Al", "Al", "Al", "Al", "Al", "Al", "Al", "Al", "Al", "N", "N", "N", "N", "N", "N", "N", "N", "N", "Al", "Al", "Al", "Al", "Al", "Al", "Al", "Al", "Al", "N", "N", "N", "N", "N", "N", "N", "N", "N", "Al", "Al", "Al", "Al", "Al", "Al", "Al", "Al", "Al", "N", "N", "N", "N", "N", "N", "N", "N", "N", "Al", "Al", "Al", "Al", "Al", "Al", "Al", "Al", "Al", "N", "N", "N", "N", "N", "N", "N", "N", "N", "Pt", "Pt", "V", "V", "Pt", "Pt", "Pt", "V", "V", "Pt", "Pt", "Pt", "Pt", "Pt", "Pt", "Pt", "Pt", "Pt", "Pt", "V", "V", "V", "V", "V", "Pt", "Pt", "Pt", "Pt", "Pt", "Pt", "Pt", "Pt", "Pt", "Pt", "Pt", "Pt", "Pt", "Pt", "Pt", "V", "V", "V", "V", "V", "Pt", "Pt", "Pt", "Pt", "Pt", "Pt", "Pt", "Pt", "Pt", "Pt", "Pt", "Pt", "Pt", "Pt", "Pt"], "cartesian_positions_angstrom": [[-4.701, 13.082, -14.483], [-1.911, 8.252, -14.482], [-2.841, 4.463, -14.466], [0.878, 3.407, -14.472], [-5.672, 9.295, -14.449], [-3.305, 10.663, -14.471], [-0.514, 5.846, -14.464], [-1.423, 2.04, -14.474], [-7.042, 11.753, -14.436], [-4.233, 6.886, -14.437], [-5.226, 11.195, -12.602], [-3.806, 8.732, -12.598], [2.732, 2.815, -12.585], [-2.423, 6.366, -12.585], [1.315, 5.27, -12.574], [-1.004, 3.911, -12.574], [-0.07, 7.674, -12.562], [0.382, 1.511, -12.566], [-6.15, 7.403, -12.532], [-7.55, 9.835, -12.531], [-9.311, 10.755, -10.37], [-1.553, 8.075, -10.365], [-3.079, 10.772, -10.328], [-3.119, 5.365, -10.292], [-1.553, 2.707, -10.288], [1.534, 2.686, -10.29], [0.014, 5.369, -10.285], [-6.224, 10.734, -10.263], [-4.686, 8.071, -10.261], [3.11, 3.595, -9.698], [-1.544, 6.273, -9.697], [-4.652, 11.655, -9.697], [-3.102, 8.971, -9.694], [-4.664, 6.276, -9.676], [-7.767, 11.651, -9.676], [-3.104, 3.59, -9.652], [0.005, 3.585, -9.65], [-6.213, 8.965, -9.631], [3.109, 3.585, -7.766], [-1.553, 6.28, -7.766], [-4.657, 11.658, -7.765], [-3.104, 8.968, -7.763], [-4.662, 6.273, -7.756], [1.549, 0.896, -7.757], [1.553, 6.277, -7.741], [0.0, 3.587, -7.74], [-6.215, 8.965, -7.731], [-9.319, 10.758, -7.18], [-1.555, 8.069, -7.179], [-3.104, 5.384, -7.178], [1.558, 2.689, -7.178], [-6.211, 10.764, -7.177], [-4.654, 8.067, -7.176], [-1.553, 2.684, -7.173], [-3.112, 10.756, -7.172], [-0.004, 5.383, -7.173], [-6.211, 10.762, -5.269], [-4.656, 8.068, -5.269], [-3.109, 10.758, -5.267], [-3.104, 5.381, -5.27], [-1.553, 8.069, -5.27], [-1.552, 2.687, -5.267], [-0.002, 5.381, -5.266], [0.0, -0.001, -5.271], [1.556, 2.69, -5.27], [1.552, 0.896, -4.685], [-6.212, 8.965, -4.688], [-4.66, 11.656, -4.683], [-4.659, 6.275, -4.685], [-3.106, 8.965, -4.683], [-3.106, 3.586, -4.686], [-1.554, 6.277, -4.683], [3.107, 3.584, -4.683], [0.0, 3.586, -4.686], [1.553, 0.897, -2.781], [-6.212, 8.966, -2.781], [-4.659, 11.656, -2.781], [-4.659, 6.276, -2.781], [-3.106, 8.966, -2.781], [-3.106, 3.586, -2.781], [-1.553, 6.276, -2.781], [3.106, 3.586, -2.781], [0.0, 3.586, -2.781], [-6.212, 10.759, -2.193], [-4.659, 8.069, -2.193], [-3.106, 10.759, -2.193], [-3.106, 5.38, -2.193], [-1.553, 8.069, -2.193], [-1.553, 2.69, -2.193], [0.0, 5.38, -2.193], [0.0, 0.0, -2.193], [1.553, 2.69, -2.193], [-6.212, 10.759, -0.294], [-4.659, 8.069, -0.294], [-3.106, 10.759, -0.294], [-3.106, 5.38, -0.294], [-1.553, 8.069, -0.294], [-1.553, 2.69, -0.294], [0.0, 5.38, -0.294], [0.0, 0.0, -0.294], [1.553, 2.69, -0.294], [1.553, 0.897, 0.294], [-6.212, 8.966, 0.294], [-4.659, 11.656, 0.294], [-4.659, 6.276, 0.294], [-3.106, 8.966, 0.294], [-3.106, 3.586, 0.294], [-1.553, 6.276, 0.294], [3.106, 3.586, 0.294], [0.0, 3.586, 0.294], [1.553, 0.897, 2.193], [-6.212, 8.966, 2.193], [-4.659, 11.656, 2.193], [-4.659, 6.276, 2.193], [-3.106, 8.966, 2.193], [-3.106, 3.586, 2.193], [-1.553, 6.276, 2.193], [3.106, 3.586, 2.193], [0.0, 3.586, 2.193], [-6.212, 10.759, 2.781], [-4.659, 8.069, 2.781], [-3.106, 10.759, 2.781], [-3.106, 5.38, 2.781], [-1.553, 8.069, 2.781], [-1.553, 2.69, 2.781], [0.0, 5.38, 2.781], [0.0, 0.0, 2.781], [1.553, 2.69, 2.781], [-6.21, 10.764, 4.682], [-4.658, 8.065, 4.674], [-3.107, 10.763, 4.682], [-3.109, 5.381, 4.674], [-1.552, 8.069, 4.667], [-1.548, 2.688, 4.681], [0.003, 5.376, 4.682], [-0.0, 0.001, 4.672], [1.554, 2.688, 4.672], [1.546, 0.9, 5.282], [-6.208, 8.968, 5.269], [-4.661, 11.668, 5.29], [-4.665, 6.272, 5.284], [-3.104, 8.962, 5.264], [-3.101, 3.588, 5.269], [-1.555, 6.279, 5.264], [3.105, 3.578, 5.282], [0.01, 3.578, 5.29], [-3.103, 8.953, 7.148], [-1.563, 6.285, 7.148], [-3.103, 3.595, 7.158], [-6.203, 8.964, 7.158], [1.546, 0.903, 7.17], [3.109, 3.577, 7.17], [-4.667, 6.271, 7.182], [0.016, 3.57, 7.189], [-4.665, 11.677, 7.189], [-0.012, 5.385, 7.722], [-3.107, 10.745, 7.722], [-6.231, 10.765, 7.748], [-1.557, 2.67, 7.748], [-3.099, 5.39, 7.764], [-4.646, 8.069, 7.764], [-1.568, 8.06, 7.808], [1.588, 2.67, 7.84], [0.001, 0.039, 7.84], [0.013, 5.361, 9.586], [-3.114, 10.775, 9.587], [-1.559, 2.698, 9.625], [-6.204, 10.746, 9.626], [-3.12, 5.382, 9.663], [-4.662, 8.052, 9.663], [-1.546, 8.07, 9.724], [1.591, 2.662, 9.759], [-0.002, 0.042, 9.759], [0.015, 3.558, 10.062], [-4.673, 11.678, 10.063], [1.542, 6.276, 10.084], [-6.215, 8.951, 10.084], [-4.653, 6.277, 10.174], [-1.545, 6.248, 10.316], [-3.124, 8.981, 10.317], [-7.719, 11.609, 10.453], [3.091, 3.644, 10.454], [-0.13, 3.782, 12.117], [-4.551, 11.435, 12.117], [-1.148, 5.974, 12.151], [-3.161, 9.46, 12.153], [1.461, 6.369, 12.184], [-6.179, 8.838, 12.184], [-5.071, 6.042, 12.229], [-7.405, 11.076, 12.314], [2.787, 4.182, 12.316], [2.346, 2.254, 13.888], [0.02, 0.903, 13.892], [-2.734, 5.792, 14.109], [-4.111, 8.177, 14.109], [-0.408, 7.121, 14.351], [-1.799, 9.528, 14.354], [-7.931, 9.302, 14.391], [0.987, 4.614, 14.392], [-1.353, 3.253, 14.394], [-5.621, 10.647, 14.394], [0.492, 2.777, 16.211], [-5.109, 12.476, 16.212], [-2.296, 7.634, 16.159], [-3.231, 3.877, 16.209], [-6.015, 8.701, 16.207], [-7.531, 11.288, 16.148], [-3.696, 9.99, 16.183], [-0.959, 5.249, 16.183], [2.906, 3.966, 16.151], [-4.537, 6.343, 16.198], [0.024, 0.904, 18.186], [-5.572, 10.601, 18.117], [-2.758, 5.745, 18.18], [0.962, 4.668, 18.107], [-1.825, 9.515, 18.145], [2.352, 2.249, 18.188], [-7.895, 9.25, 18.105], [-0.433, 7.102, 18.147], [-1.366, 3.314, 18.115], [-4.163, 8.179, 18.179], [-0.894, 5.201, 20.097], [2.815, 4.14, 20.109], [-3.696, 10.06, 20.092], [-4.627, 6.288, 20.1], [-7.425, 11.115, 20.113], [0.476, 2.81, 20.105], [-5.086, 12.455, 20.105], [-2.293, 7.639, 20.106], [-3.226, 3.843, 20.095], [-6.046, 8.726, 20.093], [-1.37, 3.323, 22.064], [2.356, 2.254, 22.047], [-4.161, 8.176, 22.046], [-0.432, 7.094, 22.048], [-7.889, 9.245, 22.06], [0.963, 4.669, 22.057], [0.023, 0.907, 22.056], [-1.829, 9.519, 22.05], [-2.763, 5.746, 22.047], [-5.557, 10.587, 22.056]]}, "structure_relaxed_in_r2scan": {"lattice_angstrom": [[4.659, 2.69, 0.0], [-9.318, 10.759, 0.0], [-5.375, 2.97, 38.51]], "species": ["Pt", "Pt", "Pt", "Pt", "Pt", "V", "V", "V", "V", "V", "Pt", "Pt", "Pt", "Pt", "Pt", "Pt", "Pt", "Pt", "Pt", "Pt", "Al", "Al", "Al", "Al", "Al", "Al", "Al", "Al", "Al", "N", "N", "N", "N", "N", "N", "N", "N", "N", "Al", "Al", "Al", "Al", "Al", "Al", "Al", "Al", "Al", "N", "N", "N", "N", "N", "N", "N", "N", "N", "Al", "Al", "Al", "Al", "Al", "Al", "Al", "Al", "Al", "N", "N", "N", "N", "N", "N", "N", "N", "N", "Al", "Al", "Al", "Al", "Al", "Al", "Al", "Al", "Al", "N", "N", "N", "N", "N", "N", "N", "N", "N", "Al", "Al", "Al", "Al", "Al", "Al", "Al", "Al", "Al", "N", "N", "N", "N", "N", "N", "N", "N", "N", "Al", "Al", "Al", "Al", "Al", "Al", "Al", "Al", "Al", "N", "N", "N", "N", "N", "N", "N", "N", "N", "Al", "Al", "Al", "Al", "Al", "Al", "Al", "Al", "Al", "N", "N", "N", "N", "N", "N", "N", "N", "N", "Al", "Al", "Al", "Al", "Al", "Al", "Al", "Al", "Al", "N", "N", "N", "N", "N", "N", "N", "N", "N", "Al", "Al", "Al", "Al", "Al", "Al", "Al", "Al", "Al", "N", "N", "N", "N", "N", "N", "N", "N", "N", "Pt", "Pt", "V", "V", "Pt", "Pt", "Pt", "V", "V", "Pt", "Pt", "Pt", "Pt", "Pt", "Pt", "Pt", "Pt", "Pt", "Pt", "V", "V", "V", "V", "V", "Pt", "Pt", "Pt", "Pt", "Pt", "Pt", "Pt", "Pt", "Pt", "Pt", "Pt", "Pt", "Pt", "Pt", "Pt", "V", "V", "V", "V", "V", "Pt", "Pt", "Pt", "Pt", "Pt", "Pt", "Pt", "Pt", "Pt", "Pt", "Pt", "Pt", "Pt", "Pt", "Pt"], "cartesian_positions_angstrom": [[-4.835, 13.02, -14.546], [-2.039, 8.168, -14.55], [-3.009, 4.396, -14.539], [0.74, 3.29, -14.549], [-5.82, 9.199, -14.513], [-3.438, 10.58, -14.505], [-0.653, 5.751, -14.502], [-1.571, 1.96, -14.51], [-7.186, 11.672, -14.485], [-4.378, 6.804, -14.488], [-5.373, 11.125, -12.686], [-3.94, 8.638, -12.681], [2.592, 2.75, -12.655], [-2.55, 6.277, -12.653], [1.132, 5.19, -12.674], [-1.164, 3.787, -12.679], [-0.208, 7.613, -12.603], [0.264, 1.421, -12.6], [-6.279, 7.324, -12.583], [-7.681, 9.758, -12.588], [-9.271, 10.786, -10.344], [-1.51, 8.096, -10.341], [-3.041, 10.796, -10.321], [-3.096, 5.401, -10.288], [-1.514, 2.728, -10.306], [1.574, 2.689, -10.285], [0.049, 5.395, -10.303], [-6.194, 10.764, -10.271], [-4.648, 8.084, -10.27], [3.138, 3.614, -9.684], [-1.515, 6.291, -9.681], [-4.621, 11.677, -9.685], [-3.07, 8.988, -9.682], [-4.633, 6.302, -9.642], [-7.729, 11.667, -9.641], [-3.069, 3.616, -9.657], [0.044, 3.605, -9.654], [-6.171, 8.991, -9.63], [3.13, 3.599, -7.777], [-1.532, 6.291, -7.776], [-4.635, 11.67, -7.776], [-3.082, 8.98, -7.775], [-4.64, 6.288, -7.756], [1.572, 0.907, -7.756], [1.576, 6.29, -7.764], [0.023, 3.6, -7.762], [-6.189, 8.98, -7.748], [-9.3, 10.769, -7.168], [-1.536, 8.08, -7.168], [-3.083, 5.393, -7.167], [1.576, 2.704, -7.168], [-6.187, 10.775, -7.163], [-4.634, 8.083, -7.163], [-1.531, 2.699, -7.17], [-3.088, 10.77, -7.168], [0.019, 5.394, -7.169], [-6.199, 10.768, -5.27], [-4.646, 8.076, -5.27], [-3.097, 10.765, -5.273], [-3.094, 5.386, -5.273], [-1.544, 8.075, -5.273], [-1.542, 2.695, -5.274], [0.01, 5.387, -5.274], [0.009, 0.006, -5.274], [1.565, 2.698, -5.273], [1.562, 0.903, -4.677], [-6.202, 8.972, -4.677], [-4.648, 11.662, -4.674], [-4.649, 6.281, -4.677], [-3.095, 8.972, -4.674], [-3.096, 3.592, -4.677], [-1.543, 6.282, -4.675], [3.116, 3.592, -4.675], [0.009, 3.593, -4.677], [1.553, 0.897, -2.781], [-6.212, 8.966, -2.781], [-4.659, 11.656, -2.781], [-4.659, 6.276, -2.781], [-3.106, 8.966, -2.781], [-3.106, 3.586, -2.781], [-1.553, 6.276, -2.781], [3.106, 3.586, -2.781], [0.0, 3.586, -2.781], [-6.212, 10.759, -2.193], [-4.659, 8.069, -2.193], [-3.106, 10.759, -2.193], [-3.106, 5.38, -2.193], [-1.553, 8.069, -2.193], [-1.553, 2.69, -2.193], [0.0, 5.38, -2.193], [0.0, 0.0, -2.193], [1.553, 2.69, -2.193], [-6.212, 10.759, -0.294], [-4.659, 8.069, -0.294], [-3.106, 10.759, -0.294], [-3.106, 5.38, -0.294], [-1.553, 8.069, -0.294], [-1.553, 2.69, -0.294], [0.0, 5.38, -0.294], [0.0, 0.0, -0.294], [1.553, 2.69, -0.294], [1.553, 0.897, 0.294], [-6.212, 8.966, 0.294], [-4.659, 11.656, 0.294], [-4.659, 6.276, 0.294], [-3.106, 8.966, 0.294], [-3.106, 3.586, 0.294], [-1.553, 6.276, 0.294], [3.106, 3.586, 0.294], [0.0, 3.586, 0.294], [1.553, 0.897, 2.193], [-6.212, 8.966, 2.193], [-4.659, 11.656, 2.193], [-4.659, 6.276, 2.193], [-3.106, 8.966, 2.193], [-3.106, 3.586, 2.193], [-1.553, 6.276, 2.193], [3.106, 3.586, 2.193], [0.0, 3.586, 2.193], [-6.212, 10.759, 2.781], [-4.659, 8.069, 2.781], [-3.106, 10.759, 2.781], [-3.106, 5.38, 2.781], [-1.553, 8.069, 2.781], [-1.553, 2.69, 2.781], [0.0, 5.38, 2.781], [0.0, 0.0, 2.781], [1.553, 2.69, 2.781], [-6.209, 10.763, 4.685], [-4.657, 8.065, 4.68], [-3.106, 10.763, 4.686], [-3.108, 5.382, 4.68], [-1.55, 8.07, 4.673], [-1.547, 2.689, 4.685], [0.004, 5.376, 4.686], [0.0, 0.001, 4.676], [1.555, 2.688, 4.676], [1.548, 0.899, 5.276], [-6.206, 8.968, 5.265], [-4.66, 11.668, 5.286], [-4.663, 6.273, 5.284], [-3.102, 8.963, 5.261], [-3.1, 3.589, 5.265], [-1.553, 6.28, 5.261], [3.106, 3.579, 5.276], [0.011, 3.578, 5.286], [-3.1, 8.954, 7.155], [-1.559, 6.285, 7.155], [-3.1, 3.595, 7.161], [-6.2, 8.964, 7.161], [1.551, 0.903, 7.172], [3.112, 3.579, 7.172], [-4.664, 6.272, 7.196], [0.019, 3.57, 7.195], [-4.662, 11.678, 7.195], [-0.005, 5.384, 7.717], [-3.103, 10.75, 7.718], [-6.226, 10.762, 7.74], [-1.556, 2.673, 7.74], [-3.094, 5.387, 7.758], [-4.645, 8.074, 7.759], [-1.567, 8.06, 7.798], [1.591, 2.671, 7.825], [0.004, 0.04, 7.825], [0.023, 5.356, 9.595], [-3.113, 10.788, 9.596], [-1.557, 2.704, 9.63], [-6.2, 10.745, 9.63], [-3.113, 5.386, 9.67], [-4.655, 8.057, 9.671], [-1.544, 8.073, 9.734], [1.596, 2.657, 9.76], [-0.005, 0.05, 9.76], [0.019, 3.555, 10.06], [-4.676, 11.684, 10.06], [1.547, 6.28, 10.096], [-6.21, 8.955, 10.096], [-4.648, 6.28, 10.158], [-1.533, 6.244, 10.299], [-3.122, 8.996, 10.3], [-7.716, 11.604, 10.429], [3.088, 3.652, 10.429], [-0.132, 3.745, 12.121], [-4.589, 11.457, 12.122], [-1.132, 5.991, 12.15], [-3.14, 9.47, 12.151], [1.451, 6.349, 12.192], [-6.196, 8.837, 12.192], [-5.097, 6.019, 12.232], [-7.409, 11.074, 12.3], [2.782, 4.181, 12.301], [2.347, 2.246, 13.848], [0.017, 0.902, 13.85], [-2.719, 5.813, 14.051], [-4.085, 8.179, 14.051], [-0.405, 7.122, 14.346], [-1.796, 9.529, 14.348], [-7.933, 9.283, 14.393], [0.973, 4.622, 14.394], [-1.394, 3.262, 14.389], [-5.634, 10.602, 14.39], [0.453, 2.809, 16.228], [-5.099, 12.428, 16.233], [-2.282, 7.642, 16.153], [-3.248, 3.883, 16.215], [-6.021, 8.685, 16.214], [-7.576, 11.349, 16.095], [-3.711, 9.969, 16.171], [-0.982, 5.244, 16.171], [2.942, 3.893, 16.092], [-4.504, 6.358, 16.183], [0.018, 0.901, 18.172], [-5.587, 10.601, 18.083], [-2.759, 5.744, 18.174], [0.96, 4.666, 18.065], [-1.821, 9.507, 18.121], [2.347, 2.248, 18.174], [-7.897, 9.245, 18.066], [-0.436, 7.107, 18.125], [-1.37, 3.301, 18.08], [-4.165, 8.18, 18.174], [-0.897, 5.201, 20.096], [2.809, 4.135, 20.103], [-3.698, 10.054, 20.094], [-4.63, 6.291, 20.091], [-7.436, 11.118, 20.105], [0.47, 2.822, 20.077], [-5.078, 12.446, 20.072], [-2.295, 7.639, 20.083], [-3.219, 3.825, 20.066], [-6.057, 8.727, 20.068], [-1.371, 3.325, 22.041], [2.355, 2.246, 21.998], [-4.166, 8.172, 22.008], [-0.437, 7.085, 21.995], [-7.898, 9.248, 22.025], [0.96, 4.673, 22.025], [0.018, 0.91, 22.022], [-1.841, 9.523, 22.018], [-2.764, 5.734, 22.0], [-5.564, 10.586, 22.009]]}}, {"contact_face": "(112)", "contact_strains_percent": [-1.6, -2.4], "area_angstrom2": 50.1, "formula": "Al54N54Pt33V13", "electron_barrier_eV": 3.13, "hole_barrier_eV": 2.48, "interface_energy_J_per_m2": 1.93, "rough_electron_barrier_at_the_opposite_face_eV": 3.16, "k_mesh": [6, 4, 1], "largest_force_eV_per_angstrom": 0.093, "relaxation_settled": true, "thickest_mixed_layer_angstrom": 0.0, "contact_atoms": 46, "contact_atoms_over_3.6_angstrom_from_the_semiconductors": 32, "structure_from_the_learned_potential": {"lattice_angstrom": [[4.659, 2.69, 0.0], [-4.659, 8.069, 0.0], [-2.138, 3.426, 36.322]], "species": ["V", "V", "V", "Pt", "Pt", "Pt", "Pt", "Pt", "V", "V", "Pt", "Pt", "Pt", "Pt", "Pt", "Pt", "Al", "Al", "Al", "Al", "Al", "Al", "N", "N", "N", "N", "N", "N", "Al", "Al", "Al", "Al", "Al", "Al", "N", "N", "N", "N", "N", "N", "Al", "Al", "Al", "Al", "Al", "Al", "N", "N", "N", "N", "N", "N", "Al", "Al", "Al", "Al", "Al", "Al", "N", "N", "N", "N", "N", "N", "Al", "Al", "Al", "Al", "Al", "Al", "N", "N", "N", "N", "N", "N", "Al", "Al", "Al", "Al", "Al", "Al", "N", "N", "N", "N", "N", "N", "Al", "Al", "Al", "Al", "Al", "Al", "N", "N", "N", "N", "N", "N", "Al", "Al", "Al", "Al", "Al", "Al", "N", "N", "N", "N", "N", "N", "Al", "Al", "Al", "Al", "Al", "Al", "N", "N", "N", "N", "N", "N", "V", "Pt", "V", "Pt", "Pt", "Pt", "Pt", "Pt", "Pt", "Pt", "V", "Pt", "Pt", "V", "V", "V", "Pt", "Pt", "Pt", "Pt", "Pt", "Pt", "V", "V", "Pt", "Pt", "Pt", "Pt", "Pt", "Pt"], "cartesian_positions_angstrom": [[0.149, 2.735, -14.952], [2.449, 4.082, -14.956], [0.168, 8.11, -14.931], [-2.22, 6.785, -15.019], [-2.159, 4.053, -15.042], [2.429, 1.441, -15.021], [0.156, 5.391, -15.015], [0.098, 0.098, -14.987], [0.896, 1.436, -12.914], [-1.438, 5.463, -12.914], [-1.437, 8.132, -12.783], [-1.419, 2.766, -12.748], [0.888, 4.075, -12.653], [-3.721, 6.808, -12.647], [0.905, 6.802, -12.585], [3.22, 2.748, -12.553], [1.493, 8.068, -10.331], [1.596, 2.762, -10.311], [-1.553, 8.066, -10.315], [-0.032, 10.72, -10.31], [0.058, 5.373, -10.301], [-1.518, 2.693, -10.23], [1.526, 0.922, -9.755], [-1.554, 6.239, -9.75], [1.572, 6.281, -9.646], [0.03, 3.6, -9.637], [-0.02, 8.956, -9.639], [3.127, 3.599, -9.615], [1.542, 0.903, -7.793], [-1.557, 6.263, -7.791], [1.556, 6.281, -7.738], [-0.004, 8.964, -7.746], [0.009, 3.591, -7.731], [3.112, 3.587, -7.722], [-1.569, 8.06, -7.208], [-0.004, 5.388, -7.175], [-3.103, 5.383, -7.176], [1.556, 2.681, -7.168], [-4.649, 8.069, -7.172], [-1.55, 2.695, -7.162], [1.555, 8.072, -5.269], [-1.559, 8.066, -5.284], [3.108, 5.382, -5.258], [-0.003, 5.384, -5.266], [0.006, -0.0, -5.267], [1.555, 2.684, -5.263], [-0.005, 8.962, -4.692], [1.555, 0.893, -4.681], [1.552, 6.278, -4.683], [-1.555, 6.278, -4.683], [3.108, 3.585, -4.684], [0.003, 3.589, -4.683], [0.0, 8.966, -2.781], [1.553, 0.897, -2.781], [1.553, 6.276, -2.781], [-1.553, 6.276, -2.781], [3.106, 3.586, -2.781], [0.0, 3.586, -2.781], [1.553, 8.069, -2.193], [-1.553, 8.069, -2.193], [3.106, 5.38, -2.193], [0.0, 5.38, -2.193], [0.0, 0.0, -2.193], [1.553, 2.69, -2.193], [1.553, 8.069, -0.294], [-1.553, 8.069, -0.294], [3.106, 5.38, -0.294], [0.0, 5.38, -0.294], [0.0, 0.0, -0.294], [1.553, 2.69, -0.294], [0.0, 8.966, 0.294], [1.553, 0.897, 0.294], [1.553, 6.276, 0.294], [-1.553, 6.276, 0.294], [3.106, 3.586, 0.294], [0.0, 3.586, 0.294], [0.0, 8.966, 2.193], [1.553, 0.897, 2.193], [1.553, 6.276, 2.193], [-1.553, 6.276, 2.193], [3.106, 3.586, 2.193], [0.0, 3.586, 2.193], [1.553, 8.069, 2.781], [-1.553, 8.069, 2.781], [3.106, 5.38, 2.781], [0.0, 5.38, 2.781], [0.0, 0.0, 2.781], [1.553, 2.69, 2.781], [1.555, 8.068, 4.67], [-1.552, 8.066, 4.68], [3.108, 5.382, 4.677], [-0.002, 5.38, 4.68], [0.002, 0.001, 4.678], [1.555, 2.692, 4.681], [0.006, 8.96, 5.27], [1.556, 0.895, 5.27], [1.551, 6.28, 5.278], [-1.56, 6.27, 5.288], [3.11, 3.592, 5.274], [-0.002, 3.589, 5.276], [0.007, 8.96, 7.158], [1.556, 0.901, 7.164], [0.0, 3.586, 7.172], [1.551, 6.28, 7.168], [3.108, 3.591, 7.17], [-1.561, 6.269, 7.185], [1.556, 2.695, 7.744], [0.006, 10.743, 7.752], [-1.54, 8.068, 7.752], [0.005, 5.387, 7.77], [3.093, 5.394, 7.781], [1.54, 8.058, 7.832], [-1.573, 8.061, 9.626], [0.009, 0.017, 9.643], [-0.023, 5.356, 9.645], [1.565, 2.698, 9.647], [-1.537, 2.691, 9.684], [1.536, 8.056, 9.738], [1.56, 0.903, 10.107], [3.127, 3.597, 10.142], [0.011, 3.581, 10.157], [-1.571, 6.267, 10.173], [-0.022, 8.972, 10.349], [1.535, 6.247, 10.394], [-0.529, 9.123, 12.19], [-3.05, 8.993, 12.206], [1.189, 5.834, 12.238], [3.461, 3.501, 12.209], [-1.149, 6.675, 12.191], [0.241, 3.574, 12.263], [0.456, 7.519, 14.096], [-1.914, 3.434, 14.229], [-4.263, 7.528, 14.33], [-1.943, 8.797, 14.589], [0.394, 2.094, 14.476], [0.336, 4.83, 14.609], [2.657, 3.401, 14.64], [-1.934, 6.124, 14.581], [3.431, 2.133, 16.762], [1.14, 6.17, 16.706], [-1.262, 4.798, 16.792], [1.083, 0.751, 16.786], [3.425, 4.834, 16.794], [1.082, 8.814, 16.675], [1.099, 3.47, 16.846], [-1.194, 7.468, 16.762], [-2.778, 7.516, 19.047], [-0.48, 3.507, 19.068], [1.862, 4.871, 19.06], [-0.461, 8.882, 19.001], [1.871, 2.159, 19.078], [-0.493, 6.21, 19.104], [4.197, 3.504, 19.063], [1.867, 7.584, 19.11]]}, "structure_relaxed_in_r2scan": {"lattice_angstrom": [[4.659, 2.69, 0.0], [-4.659, 8.069, 0.0], [-2.093, 3.405, 36.3]], "species": ["V", "V", "V", "Pt", "Pt", "Pt", "Pt", "Pt", "V", "V", "Pt", "Pt", "Pt", "Pt", "Pt", "Pt", "Al", "Al", "Al", "Al", "Al", "Al", "N", "N", "N", "N", "N", "N", "Al", "Al", "Al", "Al", "Al", "Al", "N", "N", "N", "N", "N", "N", "Al", "Al", "Al", "Al", "Al", "Al", "N", "N", "N", "N", "N", "N", "Al", "Al", "Al", "Al", "Al", "Al", "N", "N", "N", "N", "N", "N", "Al", "Al", "Al", "Al", "Al", "Al", "N", "N", "N", "N", "N", "N", "Al", "Al", "Al", "Al", "Al", "Al", "N", "N", "N", "N", "N", "N", "Al", "Al", "Al", "Al", "Al", "Al", "N", "N", "N", "N", "N", "N", "Al", "Al", "Al", "Al", "Al", "Al", "N", "N", "N", "N", "N", "N", "Al", "Al", "Al", "Al", "Al", "Al", "N", "N", "N", "N", "N", "N", "V", "Pt", "V", "Pt", "Pt", "Pt", "Pt", "Pt", "Pt", "Pt", "V", "Pt", "Pt", "V", "V", "V", "Pt", "Pt", "Pt", "Pt", "Pt", "Pt", "V", "V", "Pt", "Pt", "Pt", "Pt", "Pt", "Pt"], "cartesian_positions_angstrom": [[0.154, 2.698, -14.898], [2.456, 4.068, -14.973], [0.162, 8.088, -14.952], [-2.218, 6.763, -15.041], [-2.149, 4.04, -15.053], [2.434, 1.418, -15.043], [0.153, 5.373, -15.034], [0.105, 0.072, -15.012], [0.902, 1.4, -12.928], [-1.407, 5.42, -12.955], [-1.431, 8.117, -12.799], [-1.425, 2.743, -12.75], [0.912, 4.036, -12.674], [-3.714, 6.754, -12.664], [0.889, 6.767, -12.619], [3.251, 2.732, -12.565], [1.49, 8.064, -10.324], [1.597, 2.768, -10.285], [-1.564, 8.061, -10.331], [-0.038, 10.712, -10.298], [0.069, 5.386, -10.276], [-1.51, 2.703, -10.222], [1.52, 0.923, -9.755], [-1.556, 6.24, -9.744], [1.586, 6.286, -9.625], [0.031, 3.609, -9.627], [-0.031, 8.946, -9.63], [3.129, 3.61, -9.604], [1.539, 0.905, -7.803], [-1.558, 6.264, -7.801], [1.56, 6.285, -7.738], [-0.007, 8.961, -7.752], [0.011, 3.595, -7.735], [3.114, 3.59, -7.726], [-1.574, 8.061, -7.202], [-0.004, 5.392, -7.168], [-3.103, 5.388, -7.168], [1.558, 2.683, -7.165], [-4.65, 8.068, -7.169], [-1.546, 2.698, -7.151], [1.555, 8.074, -5.271], [-1.561, 8.067, -5.287], [3.108, 5.384, -5.258], [-0.004, 5.386, -5.268], [0.005, -0.0, -5.271], [1.555, 2.684, -5.266], [-0.006, 8.963, -4.689], [1.554, 0.894, -4.678], [1.552, 6.28, -4.68], [-1.555, 6.28, -4.68], [3.108, 3.586, -4.681], [0.005, 3.59, -4.68], [0.0, 8.966, -2.781], [1.553, 0.897, -2.781], [1.553, 6.276, -2.781], [-1.553, 6.276, -2.781], [3.106, 3.586, -2.781], [0.0, 3.586, -2.781], [1.553, 8.069, -2.193], [-1.553, 8.069, -2.193], [3.106, 5.38, -2.193], [0.0, 5.38, -2.193], [0.0, 0.0, -2.193], [1.553, 2.69, -2.193], [1.553, 8.069, -0.294], [-1.553, 8.069, -0.294], [3.106, 5.38, -0.294], [0.0, 5.38, -0.294], [0.0, 0.0, -0.294], [1.553, 2.69, -0.294], [0.0, 8.966, 0.294], [1.553, 0.897, 0.294], [1.553, 6.276, 0.294], [-1.553, 6.276, 0.294], [3.106, 3.586, 0.294], [0.0, 3.586, 0.294], [0.0, 8.966, 2.193], [1.553, 0.897, 2.193], [1.553, 6.276, 2.193], [-1.553, 6.276, 2.193], [3.106, 3.586, 2.193], [0.0, 3.586, 2.193], [1.553, 8.069, 2.781], [-1.553, 8.069, 2.781], [3.106, 5.38, 2.781], [0.0, 5.38, 2.781], [0.0, 0.0, 2.781], [1.553, 2.69, 2.781], [1.55, 8.071, 4.673], [-1.557, 8.067, 4.684], [3.102, 5.385, 4.68], [-0.008, 5.384, 4.684], [-0.001, 0.002, 4.681], [1.551, 2.695, 4.685], [0.001, 8.962, 5.268], [1.552, 0.898, 5.265], [1.546, 6.285, 5.272], [-1.566, 6.273, 5.286], [3.108, 3.594, 5.266], [-0.007, 3.593, 5.268], [0.001, 8.962, 7.163], [1.552, 0.904, 7.166], [-0.007, 3.595, 7.171], [1.542, 6.288, 7.168], [3.103, 3.596, 7.17], [-1.57, 6.274, 7.192], [1.549, 2.7, 7.72], [0.001, 10.747, 7.742], [-1.547, 8.074, 7.748], [-0.002, 5.395, 7.759], [3.086, 5.4, 7.76], [1.532, 8.064, 7.834], [-1.585, 8.07, 9.637], [-0.0, 0.025, 9.646], [-0.032, 5.365, 9.65], [1.557, 2.708, 9.628], [-1.548, 2.697, 9.673], [1.528, 8.062, 9.766], [1.548, 0.917, 10.098], [3.114, 3.604, 10.115], [0.003, 3.589, 10.129], [-1.57, 6.284, 10.183], [-0.042, 8.986, 10.353], [1.53, 6.24, 10.391], [-0.567, 9.161, 12.202], [-3.04, 9.099, 12.203], [1.258, 5.774, 12.253], [3.436, 3.554, 12.207], [-1.108, 6.637, 12.195], [0.15, 3.572, 12.239], [0.522, 7.475, 14.101], [-1.867, 3.413, 14.261], [-4.184, 7.491, 14.286], [-1.85, 8.745, 14.523], [0.449, 2.083, 14.356], [0.388, 4.817, 14.596], [2.717, 3.36, 14.636], [-1.874, 6.1, 14.589], [3.469, 2.096, 16.727], [1.194, 6.152, 16.628], [-1.201, 4.759, 16.806], [1.109, 0.71, 16.73], [3.457, 4.804, 16.779], [1.13, 8.776, 16.667], [1.133, 3.417, 16.796], [-1.155, 7.437, 16.752], [-2.744, 7.472, 18.979], [-0.432, 3.456, 19.028], [1.898, 4.819, 19.011], [-0.4, 8.836, 18.98], [1.921, 2.1, 19.018], [-0.457, 6.176, 19.106], [4.24, 3.454, 19.021], [1.918, 7.545, 19.109]]}}], "notes_on_the_results": {"notes": ["the search could add or remove atoms at the chemical potentials given, as if from a reservoir, and the interface energy includes what that gained; had the two crystals been their only source, with pure elements left over, the same cells would give 2.10 J/m², or less if those elements reacted in turn"]}, "run_times": ["structure search with the learned potential PET-MAD, 3 runs (134 to 241 atoms): 667 to 1,066 s each on 16 vCPUs (AMD EPYC, Intel Xeon).", "r²SCAN relaxation in our DFT code, 2 runs (154 to 241 atoms): 375 to 3,476 s each on 16 vCPUs (Intel Xeon).", "r²SCAN single point in our DFT code (241 atoms): 6,157 s on 16 vCPUs (Intel Xeon).", "r²SCAN single point in our DFT code (154 atoms): 444 s on 16 vCPUs (Intel Xeon)."]}